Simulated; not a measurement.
{"formula": "CdC12N2H10Br2", "space_group": "P-1", "property": "orbital make-up of the electronic states", "method": {"name": "r²SCAN+rVV10, with Löwdin's projections of the states", "program": "our DFT code", "known_error": "In our tests on 61 crystals, our DFT code and VASP agreed within 0.05 eV on a centre and 1 point on a share nine times in ten, but another choice of orbitals often changes a share by 10 to 60% of itself, and typically moves a centre by 0.1 eV, or by 0.3 for an early metal's d and 0.7 for a metal's p."}, "notes": ["Our DFT code projects the states on free atoms' orbitals, made orthogonal by Löwdin's method, and our own script averages over energy, so counts and shares are approximate.", "A shell's centre is the mean energy of the middle 80% of its filled states, over all its element's atoms, and its marks are the means around their 10% and 90% points. Its count includes its share of the bonds, so a formally empty shell has one too.", "In our tests against measurement (in arXiv:1505.05245 and arXiv:2007.11150), r²SCAN put the d states of Zn and Cd 1.6 to 3.2 eV too high.", "Energies are from the valence-band top, and states are counted down to −12 eV, or −17 for Cd 4d. A shell may have gaps between its marks, so its centre is a mean and needn't be a level. Weight in a distant band can pull a mark far out, and the centre too.", "The shares of the highest filled and the lowest empty state are means over any states that are degenerate with them. Those within 0.3 eV can differ, since a flatter band nearby can outweigh that state.", "The rest of the states lies in shells that aren't named, such as most elements' outer s, or in no orbital, as between the atoms. Most metals' empty p shells aren't projected on, so their neighbours' counts and shares take in part of that weight.", "These states are calculated without spin–orbit coupling, which would split Br 4p.", "The remaining notes are on the crystal's structure and ground state.", "The gap in r²SCAN+rVV10 is typically 20 to 30% too narrow, by our tests."], "caution": "Some of these results are doubtful; see the notes after them.", "values": {"filled_shells": {"N 2p": {"electrons_per_atom": 3.6, "centre_eV": -4.32, "lower_mark_eV": -9.8, "upper_mark_eV": -0.9}, "H 1s": {"electrons_per_atom": 0.7, "centre_eV": -5.89, "lower_mark_eV": -10.0, "upper_mark_eV": -3.1}, "Cd 4d": {"electrons_per_atom": 10.0, "centre_eV": -6.81, "lower_mark_eV": -7.1, "upper_mark_eV": -6.2}, "C 2p": {"electrons_per_atom": 2.8, "centre_eV": -4.96, "lower_mark_eV": -9.8, "upper_mark_eV": -1.2}, "Br 4p": {"electrons_per_atom": 5.7, "centre_eV": -1.17, "lower_mark_eV": -2.9, "upper_mark_eV": -0.5}}, "shares_within_0.3_eV_of_the_valence_band_top_percent": {"C 2p": 51, "Br 4p": 36, "N 2p": 11, "Cd 4d": 2, "the rest": 1}, "shares_within_0.3_eV_of_the_conduction_band_bottom_percent": {"C 2p": 76, "N 2p": 20, "the rest": 3}, "shares_of_the_highest_filled_state_percent": {"Br 4p": 60, "C 2p": 29, "N 2p": 7, "Cd 4d": 3, "the rest": 1}, "shares_of_the_lowest_empty_state_percent": {"C 2p": 79, "N 2p": 18, "the rest": 3}}, "structure": {"cell": {"a": 3.866, "b": 8.739, "c": 9.343, "alpha": 77.65, "beta": 86.9, "gamma": 82.24}, "sites": [["N", "2i", 0.0608, 0.8333, 0.8277], ["H", "2i", 0.1381, 0.3499, 0.0294], ["H", "2i", 0.1403, 0.5176, 0.2108], ["H", "2i", 0.176, 0.6258, 0.3904], ["H", "2i", 0.2823, 0.8492, 0.4724], ["H", "2i", 0.2613, 1.003, 0.6696], ["Cd", "1a", 0, 0, 0], ["C", "2i", 0.0447, 0.3107, 0.141], ["C", "2i", 0.0653, 0.5687, 0.4943], ["C", "2i", 0.0467, 0.4035, 0.2435], ["C", "2i", 0.068, 0.6528, 0.6122], ["C", "2i", 0.1862, 0.8012, 0.5819], ["C", "2i", 0.1757, 0.8869, 0.6908], ["Br", "2i", 0.5285, 0.8109, 0.1658]], "relaxed_in": "r²SCAN+rVV10", "starting_structure": "a measured one from the Crystallography Open Database"}, "ground_state": {"method": "r²SCAN+rVV10", "program": "our DFT code", "energy_above_hull_meV_per_atom": 191, "magnetic_order": "none"}, "notes_on_the_results": {"notes": ["What a shell has below the lowest energy that is counted, as in the 2s bands of N, O and F, is left out, so its count can be short. That limit may run through a band here, so the marks and centres of H 1s may depend on it."]}, "run_times": {"this_property": ["Our DFT code, r²SCAN+rVV10 single point with density of states (27 atoms, 63 k-points, 630-point k-mesh for the density of states): 50 s on 16 vCPUs (AMD EPYC)."]}}